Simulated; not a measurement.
{"formula": "WSe2", "space_group": "R3m", "property": "point defect", "of": {"defect": "Ta on W's site"}, "method": {"name": "HSE06 supercell at one k-point, with the atoms held where r²SCAN+rVV10 left them after a search in PBEsol, and corrected for its size", "program": "VASP 6.6.1, with our DFT code for the band gap and the permittivities, and pydefect 0.10.1 for the correction"}, "notes": ["Charges from +2 to −1 were calculated, in a supercell of 48 atoms whose images lie 10.1 Å apart. There, at one mean-value k-point, away from Γ, VASP relaxed twelve defect structures with PBEsol, and then, with r²SCAN+rVV10, the best at each charge that the defect held. A relaxation stops, often at its first step in the second functional, once it is predicted to gain under 4 meV more in the first or 8 meV in the second, and that gain is counted. One that runs out of steps may have up to 50 meV left. The size correction (after Kumagai and Oba) uses a static permittivity of 6.3 to 14.6 by axis.", "Where Ta has a partly filled d or f shell, its levels are less sure, since its structures and spins come from semilocal functionals, and a hybrid too can misplace such a shell.", "Each charge's spin was chosen at a k-point that splits degenerate levels, and in PBEsol unless another came close there, so a higher one may be the true one. Only the nearest neighbours are listed, so longer bonds may be left out.", "A shallow level's depth isn't the hybrid's own, since the model takes its mass and permittivity from the study in r²SCAN.", "Spin–orbit coupling is left out, though it is strong in the 5d shell of Ta, so any level or spin that involves that shell is less sure.", "The remaining notes are on the crystal's structure and ground state.", "The gap in r²SCAN+rVV10 is typically 20 to 30% too narrow, by our tests.", "With spin–orbit coupling a gap in r²SCAN+rVV10 is usually too narrow, so it needn't be nearer the real one than the gap without."], "structure": {"cell": {"a": 3.302, "c": 19.741}, "sites": [["W", "3a", 0, 0, 0], ["Se", "3a", 0, 0, 0.2491], ["Se", "3a", 0, 0, 0.4177]], "relaxed_in": "r²SCAN+rVV10", "starting_structure": "a calculated one from the Alexandria database"}, "values": {"host_band_gap_eV": 1.54, "stable_charges": [0, -1], "transition_levels": [{"charges": "0/-1", "above_valence_band_eV": 0.09, "below_conduction_band_eV": 1.45, "kind": "shallow acceptor"}]}, "ground_state": {"method": "r²SCAN+rVV10", "program": "our DFT code", "energy_above_hull_meV_per_atom": 0, "magnetic_order": "none"}, "notes_on_the_results": {"notes": ["VASP then ran HSE06 on two of the defect's structures and on the perfect cell, with the atoms held. Those are the states that were stable in r²SCAN or might become so, with any other spin that lay lowest in PBEsol but that neither of the two could hold, and the hybrid hasn't tested any other charge. The valence-band top is the perfect cell's highest level, moved by r²SCAN's step from its k-point to the true top, and the gap of 1.5 eV is HSE06's by our DFT code. These values leave out spin–orbit coupling, which narrows the ground state's gap by 0.15 eV.", "As the Fermi level rises through the gap, the defect's charge goes from 0 to −1. (0/−1) is shallow: no deeper state of its hole was found, and a hydrogen-like model with a calculated band mass of 0.84 free-electron masses binds it by roughly 0.094 eV. No positive state was found to be stable in the gap.", "Counting from the valence-band top, the study from r²SCAN+rVV10's energies, in the same gap, has (0/−1) shallow, about 0.094 eV from the valence-band top by a hydrogen-like model.", "At a charge of −1, it has 6 Se at 2.57 Å, where W had 6 Se at 2.53 Å."], "on_the_method": {"known_error": "Only two deep acceptors' levels were checked, which were 0.06 and 0.13 eV deeper than measured."}}, "run_times": {"this_property": ["Our DFT code, r²SCAN single point, 2 runs (3 atoms): 5 s (196 k-points) and 8 s (722 k-points) on 4 vCPUs (AMD EPYC).", "Our DFT code, r²SCAN single point with band energies, 4 runs (3 atoms): from 5 s (196 k-points, bands at 26 k-points) to 8 s (196 k-points, bands at 112 k-points) on 4 vCPUs (AMD EPYC), summing to 24 s.", "Our DFT code, HSE06 single point with band energies (3 atoms, 256 k-points, bands at 4 k-points): 21 s on 16 vCPUs (AMD EPYC).", "Our DFT code, r²SCAN DFPT Γ-point phonons, permittivity and Born charges with their ground state (3 atoms, 256 k-points, further k-points of its own for the field's response): 15 s on 4 vCPUs (AMD EPYC).", "pydefect, finite-size charge corrections, 14 runs: 2 to 3 s each on 4 vCPUs, summing to 33 s.", "Its runs, timed or not, include those on the perfect crystal, and the semilocal search for the defect's structures."]}}